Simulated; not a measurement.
{"formula": "Co5(P2O7)4", "space_group": "P-1", "property": "orbital make-up of the electronic states", "method": {"name": "r²SCAN+U (U = 2.3 eV on Co), with Löwdin's projections of the states", "program": "our DFT code", "known_error": "In our tests on eleven compounds of Cr to Ni, VASP's U, which acts on other orbitals than our DFT code's, gave the d states 1 to 9 points more of the valence edge, in one made the lowest empty state another band's, and moved the d states' centre up by up to 0.4 eV and the anion's p down by up to 0.6 in the five where those were compared, while another choice of orbitals often changes a share by 10 to 60% of itself."}, "notes": ["Our DFT code projects the states on free atoms' orbitals, made orthogonal by Löwdin's method, and our own script averages over energy, so counts and shares are approximate.", "A shell's centre is the mean energy of the middle 80% of its filled states, over all its element's atoms, and its marks are the means around their 10% and 90% points. Its count includes its share of the bonds, so a formally empty shell has one too.", "What a shell has below the lowest energy that is counted, as in the 2s bands of N, O and F, is left out, so its count can be short.", "Energies are from the valence-band top, and states are counted down to −12 eV. A shell may have gaps between its marks, so its centre is a mean and needn't be a level. Weight in a distant band can pull a mark far out, and the centre too.", "The U lowers the filled states of the shell that it acts on and raises the empty ones, so these figures depend on its size.", "The shares of the highest filled and the lowest empty state are means over any states that are degenerate with them. Those within 0.3 eV can differ, since a flatter band nearby can outweigh that state.", "The rest of the states lies in shells that aren't named, such as most elements' outer s, or in no orbital, as between the atoms. Most metals' empty p shells aren't projected on, so their neighbours' counts and shares take in part of that weight.", "The remaining notes are on the crystal's structure and ground state.", "In our tests on oxides, the gap in r²SCAN with a U missed measured ones by 0.5 eV on average, and was about as often too wide as too narrow.", "r²SCAN+U can choose the wrong magnetic order, or give one to a crystal that really has none."], "caution": "The crystal's structure or ground state is in some doubt; see the notes after the results.", "structure": {"cell": {"a": 7.488, "b": 7.659, "c": 10.105, "alpha": 70.15, "beta": 86.65, "gamma": 87.07}, "sites": [["Co", "1a", 0, 0, 0], ["Co", "2i", 0.2419, 0.387, 0.3848], ["Co", "2i", 0.2569, 0.3379, 0.9404], ["P", "2i", 0.0508, 0.2591, 0.6885], ["P", "2i", 0.1816, 0.0557, 0.2612], ["P", "2i", 0.3439, 0.7168, 0.9843], ["P", "2i", 0.3408, 0.6965, 0.6992], ["O", "2i", 0.0148, 0.9246, 0.3281], ["O", "2i", 0.1256, 0.1955, 0.8373], ["O", "2i", 0.1083, 0.6075, 0.3219], ["O", "2i", 0.1557, 0.2041, 0.3298], ["O", "2i", 0.1319, 0.1475, 0.1022], ["O", "2i", 0.1972, 0.8418, 1.0157], ["O", "2i", 0.1992, 0.3301, 0.5781], ["O", "2i", 0.2119, 0.5395, 0.7757], ["O", "2i", 0.2654, 0.8422, 0.5767], ["O", "2i", 0.2927, 0.5144, 0.0398], ["O", "2i", 0.354, 0.9499, 0.2767], ["O", "2i", 0.3817, 0.7829, 0.8198], ["O", "2i", 0.4794, 0.3925, 0.3313], ["O", "2i", 0.5134, 0.7537, 0.0478]], "relaxed_in": "r²SCAN+U (U = 2.3 eV on Co)", "starting_structure": "a calculated one from the Alexandria database"}, "values": {"filled_shells": {"Co 3d": {"electrons_per_atom": 6.8, "centre_eV": -5.22, "lower_mark_eV": -8.0, "upper_mark_eV": -1.8}, "P 3p": {"electrons_per_atom": 1.1, "centre_eV": -5.85, "lower_mark_eV": -9.4, "upper_mark_eV": -2.3}, "O 2p": {"electrons_per_atom": 5.0, "centre_eV": -3.5, "lower_mark_eV": -7.8, "upper_mark_eV": -0.9}}, "shares_within_0.3_eV_of_the_valence_band_top_percent": {"O 2p": 89, "Co 3d": 7, "P 3p": 2, "the rest": 2}, "shares_within_0.3_eV_of_the_conduction_band_bottom_percent": {"O 2p": 90, "Co 3d": 6, "P 3p": 2, "the rest": 2}, "shares_of_the_highest_filled_state_percent": {"O 2p": 91, "Co 3d": 4, "P 3p": 3, "the rest": 2}, "shares_of_the_lowest_empty_state_percent": {"O 2p": 89, "Co 3d": 7, "P 3p": 2, "the rest": 2}}, "ground_state": {"method": "r²SCAN+U", "program": "our DFT code", "energy_above_hull_meV_per_atom": 128, "magnetic_order": "antiferromagnetic", "kind_of_order_is_decided_in_this_method": false}, "notes_on_the_results": {"notes": ["The remaining notes are on the crystal's structure and ground state.", "The electrons with a U may settle in several states, and this is the lowest that a search found in this cell."]}, "run_times": {"this_property": ["Our DFT code, r²SCAN+U single point with density of states (82 atoms, 36 k-points, 200-point k-mesh for the density of states, spin-polarised): 16 min on 16 vCPUs (AMD EPYC)."]}}